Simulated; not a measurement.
{"material": "amorphous Al₅₁Y₂₈Si₂₁ oxide", "nominal_atomic_percent": {"Al": 19.58, "O": 61.61, "Si": 8.06, "Y": 10.75}, "how_its_cells_were_made": "The learned potential PET-MAD-S 1.6 cooled 6 melts of about 99 atoms (starting temperature 3800 to 4300 K) at 83 to 96 K/ps, with its pressure corrected to DFT's, to 45% of their starting temperature, and then to 300 K in a few ps. VASP, in r²SCAN+rVV10 without spin, then relaxed each glass's atoms and volume at 0 K. Springs kept the hot anions from pairing. So fast a quench leaves more disorder than a real glass has, and the composition may really crystallise or unmix.", "cell": "Number 1 of 6. One cell's values scatter about the glass's.", "atoms_in_the_cell": {"Al": 19, "O": 61, "Si": 8, "Y": 11}, "structure": {"method": "A learned potential's quench, last relaxed in r²SCAN+rVV10 by our DFT code.", "cubic_cell_side_angstrom": 10.617, "positions_angstrom": {"Al": [[6.96, 4.18, 10.17], [9.84, 9.47, 10.45], [0.73, 9.05, 5.94], [3.3, 7.97, 5.11], [5.66, 6.39, 9.7], [8.47, 10.38, 5.8], [1.9, 2.66, 10.13], [4.09, 4.2, 9.16], [4.82, 5.34, 6.71], [1.95, 10.02, 3.2], [2.6, 2.5, 2.22], [2.53, 4.99, 4.74], [0.14, 1.41, 3.91], [3.14, 10.55, 0.57], [5.02, 7.94, 7.57], [9.2, 2.64, 6.44], [2.03, 5.47, 0.39], [0.24, 0.73, 8.07], [10.15, 6.84, 10.54]], "O": [[6.62, 2.08, 3.9], [9.46, 0.97, 6.99], [9.92, 5.59, 9.14], [5.19, 4.79, 10.4], [0.08, 3.18, 10.26], [10.15, 0.32, 9.61], [8.75, 7.23, 1.25], [6.42, 2.48, 0.07], [7.82, 9.18, 7.09], [10.3, 3.45, 7.57], [7.77, 3.56, 6.21], [4.28, 6.33, 8.47], [2.27, 3.89, 1.14], [0.45, 8.62, 0.83], [9.21, 1.92, 4.64], [1.14, 9.95, 7.37], [1.38, 7.13, 9.82], [7.15, 0.2, 9.15], [2.73, 9.35, 9.95], [3.05, 5.23, 6.39], [0.75, 5.09, 4.75], [2.99, 6.94, 0.96], [6.14, 7.04, 0.72], [4.38, 2.27, 1.85], [8.54, 10.0, 0.92], [6.91, 0.73, 6.42], [5.63, 9.39, 2.03], [8.73, 2.14, 2.07], [7.77, 4.85, 1.03], [2.97, 3.3, 4.21], [6.81, 6.55, 3.03], [8.49, 4.15, 3.58], [1.98, 9.08, 4.68], [0.85, 2.6, 2.86], [5.4, 4.62, 5.19], [2.13, 1.33, 0.8], [9.36, 8.11, 9.48], [9.88, 7.06, 3.85], [1.73, 1.58, 8.62], [6.11, 8.01, 9.01], [3.83, 1.34, 5.98], [7.69, 10.0, 4.19], [0.3, 10.52, 3.02], [0.73, 7.29, 6.21], [4.66, 8.75, 4.39], [4.77, 0.37, 0.05], [1.22, 1.5, 5.34], [3.2, 6.51, 4.08], [5.0, 3.87, 7.71], [9.11, 6.08, 6.14], [9.89, 9.53, 5.24], [3.34, 8.13, 6.88], [5.19, 9.79, 7.56], [2.95, 0.87, 3.51], [0.4, 5.76, 1.03], [8.37, 3.36, 9.36], [2.35, 4.62, 9.37], [3.84, 2.56, 9.83], [5.97, 6.78, 6.56], [2.73, 9.3, 1.79], [7.11, 5.61, 9.08]], "Si": [[2.03, 8.21, 0.36], [9.86, 3.96, 9.04], [4.91, 2.01, 0.36], [10.41, 6.34, 5.18], [6.76, 10.3, 7.68], [2.73, 1.81, 4.89], [7.43, 6.34, 1.54], [8.1, 2.56, 3.51]], "Y": [[2.0, 6.4, 7.87], [8.53, 1.5, 10.58], [6.56, 9.33, 0.13], [9.25, 8.96, 3.02], [5.69, 10.56, 3.78], [7.34, 5.47, 4.91], [3.13, 0.03, 7.85], [5.82, 2.68, 6.04], [8.2, 7.05, 7.94], [10.17, 4.1, 2.04], [4.7, 7.46, 2.56]]}}, "density": {"method": "The volume that VASP's r²SCAN+rVV10 gave after the learned potential's quench.", "known_error": "It was 4% from the measured density (root mean square) in 45 oxide glasses and dense films.", "g_per_cm3": 3.73}, "thermal_conductivity": {"method": "Calculated by the harmonic theory of Allen and Feldman, in r²SCAN+rVV10 without spin, by our plane-wave PAW DFT code. That relaxed the cell's atoms again at its volume, to 0.003 eV/Å, and found its force constants by perturbation theory, at 500 eV and Γ. They were interpolated to 4×4×4 wavevectors, with the long-ranged forces of the Born charges. A mode's diffusivity sums its couplings to the others by the heat flux, and we gave that sum's delta function a Gaussian's standard deviation of 1.4 meV, which is four spacings of the lower half of the modes. The modes have Bose–Einstein statistics, and the structure is frozen at every temperature. Anharmonicity, the long free paths of sound waves, any electrons' heat and a film's interfaces are left out.", "known_error": "It usually reads low, and it failed its check on films. For about 55 bulk oxide glasses at room temperature, it gave a median 0.8 of the measured value, and 0.65 to 1.1 for eight in ten. About a quarter of those were measured as diffusivities, which we multiplied by our own heat capacities. For 19 oxide and nitride films the median was 0.8 too, but that range was 0.5 to 1.6, and it predicted the changes between one laboratory's films no better than assuming none. In–Zn and In–Ga–Zn oxides read 0.45 to 0.75, and no oxide of Hf or Zr could be checked. Other temperatures are nearly unchecked, and the cold values can be much lower still, as Si₃N₄'s was at 100 K.", "at_300_k_w_per_m_k": 0.932, "along_x_y_and_z_at_300_k_w_per_m_k": [0.93, 1.05, 0.816], "by_temperature_w_per_m_k": {"100 K": 0.426, "150 K": 0.615, "200 K": 0.754, "250 K": 0.857, "300 K": 0.932, "400 K": 1.03, "500 K": 1.09, "600 K": 1.13}}, "dielectric_response": {"method": "Perturbation theory in r²SCAN+rVV10 by our DFT code, on a shifted 2×2×2 mesh, with the ions' part from the harmonic modes at Γ. One soft mode can dominate that part in a cell.", "known_error": "These weren't themselves checked against measurements. In 356 oxide cells both constants were a median 2% above those of a method in VASP, whose static constant erred by about 25% against measured oxides. That one was 1.6 to 1.8 times too high for five of nine films with much La or Zr, and only 0.4 to 0.6 of the four highest measured constants, those of Nb₂O₅, SrTa₂O₆, LaLuO₃ and a bismuth borate.", "electronic_dielectric_constant": 3.02, "static_dielectric_constant": 11.0, "mean_born_charges_e": {"Al": 2.78, "O": -1.94, "Si": 3.17, "Y": 3.65}}, "run_times": ["r²SCAN+rVV10 relaxation, perturbation theory with a field and Allen–Feldman sums in our DFT code (99 atoms): 413 s on 16 vCPUs (AMD EPYC)."]}